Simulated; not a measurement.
{"material": "β-Al₀.₇₅Ga₁.₂₅O₃/β-AlGaO₃ on β-AlGaO₃(−201)", "family": "junctions of β-Ga₂O₃'s alloys", "design": {"substrate": "beta-AlGaO3", "face": "-201", "first": "beta-Al0.75Ga1.25O3", "second": "beta-AlGaO3"}, "junction": "β-Al₀.₇₅Ga₁.₂₅O₃/β-AlGaO₃ on β-AlGaO₃(−201)", "structure": "β-gallia", "substrate": "β-AlGaO₃", "face": "(−201)", "method": {"program": "dft", "version": "0.2.0 for most permittivities and relaxations of superlattices", "settings": "PAW at 520 eV. Each layer is relaxed in r²SCAN as a strained bulk crystal. Its band edges are those of a dielectric-dependent hybrid, which is PBE0 with its share of exact exchange set once to the inverse of the layer's electronic permittivity in r²SCAN. r²SCAN adds the shifts from a finer k-mesh and from spin–orbit coupling. The potentials at the atoms of an r²SCAN superlattice line up the two layers, whose middles are held while the interfaces relax, and the barriers are the mean of its two interfaces'."}, "check_against_measurements": {"summary": "The barrier for electrons was compared with 10 measured junctions of β-(Al,Ga)₂O₃ on β-Ga₂O₃ (Bhuiyan et al., 2020, 2021 and 2023; Wakabayashi et al., 2018), each a valence offset from photoemission plus measured gaps, with up to 52% Al, which was rounded to eighths. Its mean error was 0.07 eV in a value and 0.12 eV in a change between two junctions, but nine of the ten come from one laboratory and are uncertain by 0.15 to 0.2 eV, and four are on (100), which isn't offered here since its calculated value depends by up to 0.2 eV on where the alloy's cell is cut. The barrier for holes, on which the type of alignment rests, failed its check, and the face's effect, alloys with In or more Al, other substrates and the gaps are unchecked.", "properties": {"barrier for electrons": {"bar": "met", "least_change_taken_as_resolved": "0.2 eV"}}, "failed": {"barrier for holes": "an error in a change of 0.133 eV, against a bar of 0.06 and 0.125 for predicting no change"}}, "warnings": "An alloy is one small ordered cell, the interfaces are undoped, and the atoms don't vibrate. Whether a layer could be grown, or would relax its strain, separate or take another structure, is untested.", "definitions": "The barrier for electrons is the second layer's conduction edge less the first's, and that for holes is the first's valence edge less the second's. Of the four methods, the last is the result, and the only one that the check against measurements speaks of. The substrate only sets the lattice in the plane. Strain is positive under tension, against a lattice that in an alloy is interpolated linearly between calculated ones.", "barriers_from_the_first_layer_into_the_second_eV": {"r²SCAN": {"electrons": 0.242, "holes": 0.006}, "HSE06": {"electrons": 0.23, "holes": 0.013}, "dielectric-dependent hybrid": {"electrons": 0.267, "holes": 0.076}, "that hybrid with spin–orbit coupling": {"electrons": 0.267, "holes": 0.075}}, "calculated_alignment": "between straddling and staggered, as one barrier is under 0.1 eV", "layers": [{"material": "β-Al₀.₇₅Ga₁.₂₅O₃", "is_an_ordered_model_of_an_alloy": true, "strains_along_the_cell_vectors_in_the_plane_percent": [-0.47, -0.57], "principal_strains_in_the_plane_percent": [-0.57, -0.47], "strain_along_the_growth_percent": 0.25, "mean_bonds_A": {"Al–O": 1.93, "Ga–O": 1.983, "Ga–O in tetrahedra": 1.84}, "electronic_permittivity_r2scan": 3.44, "share_of_exact_exchange": 0.29, "orbitals_of_the_edges_r2scan": {"valence": {"O 2p": 0.981, "Ga 4p": 0.008}, "conduction": {"O 2s": 0.309, "O 2p": 0.053, "Al 3s": 0.129, "Ga 4s": 0.495, "Ga 4p": 0.012}}, "gap_eV": {"r²SCAN": 3.702, "HSE06": 4.84, "dielectric-dependent hybrid": 5.992, "that hybrid with spin–orbit coupling": 5.993}, "structure_before_relaxing_A": {"symbols": ["O", "O", "O", "O", "O", "O", "O", "O", "O", "O", "O", "O", "Al", "Al", "Al", "Ga", "Ga", "Ga", "Ga", "Ga"], "cell": [[14.462054, 0.0, 0.0], [0.0, 2.974, 0.0], [3.39589, 0.0, 4.647462]], "positions": [[3.238843, 0.0, 1.008499], [10.469871, 1.487, 1.008499], [12.822911, 0.0, 1.022442], [5.591884, 1.487, 1.022442], [8.07309, 0.0, 1.231577], [15.304117, 1.487, 1.231577], [9.784854, 0.0, 3.415884], [2.553827, 1.487, 3.415884], [5.035033, 0.0, 3.62502], [12.26606, 1.487, 3.62502], [14.619101, 0.0, 3.638962], [7.388073, 1.487, 3.638962], [4.937474, 0.0, 0.027885], [12.168501, 1.487, 0.027885], [12.92047, 0.0, 4.619577], [5.689443, 1.487, 4.619577], [14.467887, 0.0, 1.789273], [7.23686, 1.487, 1.789273], [3.390057, 0.0, 2.858189], [10.621084, 1.487, 2.858189]]}, "structure_after_relaxing_A": {"symbols": ["O", "O", "O", "O", "O", "O", "O", "O", "O", "O", "O", "O", "Al", "Al", "Al", "Ga", "Ga", "Ga", "Ga", "Ga"], "cell": [[14.462054, 0.0, 0.0], [0.0, 2.974, 0.0], [3.386079, 0.0, 4.64476]], "positions": [[3.290603, 0.0, 0.996322], [10.473467, 1.487, 0.984176], [12.770953, 0.0, 0.987941], [5.604399, 1.487, 0.965773], [8.129666, 0.0, 1.187457], [15.290493, 1.487, 1.234874], [9.76027, 0.0, 3.443854], [2.475925, 1.487, 3.461654], [5.028527, 0.0, 3.595107], [12.292643, 1.487, 3.658814], [14.588573, 0.0, 3.67985], [7.431999, 1.487, 3.644461], [4.961147, 0.0, 0.00398], [12.13198, 1.487, 0.01695], [12.924922, 0.0, 4.643093], [5.684782, 1.487, 4.630871], [14.397477, 0.0, 1.821723], [7.240187, 1.487, 1.784839], [3.356871, 0.0, 2.856251], [10.646453, 1.487, 2.849613]]}}, {"material": "β-AlGaO₃", "is_an_ordered_model_of_an_alloy": true, "strains_along_the_cell_vectors_in_the_plane_percent": [0.0, 0.0], "principal_strains_in_the_plane_percent": [0.0, 0.0], "strain_along_the_growth_percent": -0.14, "mean_bonds_A": {"Al–O": 1.932, "Ga–O in tetrahedra": 1.842}, "electronic_permittivity_r2scan": 3.34, "share_of_exact_exchange": 0.299, "orbitals_of_the_edges_r2scan": {"valence": {"O 2p": 0.981, "Ga 4p": 0.007}, "conduction": {"O 2s": 0.309, "O 2p": 0.058, "Al 3s": 0.198, "Ga 4s": 0.426, "Ga 4p": 0.007}}, "gap_eV": {"r²SCAN": 3.95, "HSE06": 5.083, "dielectric-dependent hybrid": 6.335, "that hybrid with spin–orbit coupling": 6.335}, "structure_before_relaxing_A": {"symbols": ["O", "O", "O", "O", "O", "O", "O", "O", "O", "O", "O", "O", "Al", "Al", "Al", "Al", "Ga", "Ga", "Ga", "Ga"], "cell": [[14.462054, 0.0, 0.0], [0.0, 2.974, 0.0], [3.370981, 0.0, 4.613706]], "positions": [[3.233438, 0.0, 1.001174], [10.464465, 1.487, 1.001174], [12.817431, 0.0, 1.015015], [5.586404, 1.487, 1.015015], [8.066489, 0.0, 1.222632], [15.297516, 1.487, 1.222632], [9.766546, 0.0, 3.391074], [2.535519, 1.487, 3.391074], [5.015604, 0.0, 3.598691], [12.246631, 1.487, 3.598691], [14.599597, 0.0, 3.612532], [7.36857, 1.487, 3.612532], [4.937324, 0.0, 0.027682], [12.168351, 1.487, 0.027682], [12.895711, 0.0, 4.586024], [5.664684, 1.487, 4.586024], [14.458297, 0.0, 1.776277], [7.22727, 1.487, 1.776277], [3.374738, 0.0, 2.837429], [10.605765, 1.487, 2.837429]]}, "structure_after_relaxing_A": {"symbols": ["O", "O", "O", "O", "O", "O", "O", "O", "O", "O", "O", "O", "Al", "Al", "Al", "Al", "Ga", "Ga", "Ga", "Ga"], "cell": [[14.462054, 0.0, 0.0], [0.0, 2.974, 0.0], [3.391193, 0.0, 4.607455]], "positions": [[3.250216, -0.0, 0.974133], [10.481243, 1.487, 0.974133], [12.80004, -0.0, 0.975283], [5.569013, 1.487, 0.975283], [8.118379, -0.0, 1.18213], [15.349406, 1.487, 1.18213], [9.734869, 0.0, 3.425325], [2.503841, 1.487, 3.425325], [5.053207, -0.0, 3.632172], [12.284234, 1.487, 3.632172], [14.603032, -0.0, 3.633322], [7.372004, 1.487, 3.633322], [4.919969, -0.0, 0.009762], [12.150996, 1.487, 0.009762], [12.933278, -0.0, 4.597693], [5.702251, 1.487, 4.597693], [14.450998, -0.0, 1.769082], [7.21997, 1.487, 1.769082], [3.40225, -0.0, 2.838372], [10.633277, 1.487, 2.838372]]}}], "superlattice": {"thicknesses_A": {"β-Al₀.₇₅Ga₁.₂₅O₃": 13.9, "β-AlGaO₃": 13.8}, "atoms_held": [1, 4, 7, 10, 13, 16, 19, 22, 25, 28, 31, 34, 37, 40, 43, 46, 49, 52, 55, 58, 61, 64, 67, 70, 73, 76, 79, 82, 85, 88, 91, 94, 97, 100, 103, 106, 109, 112, 115, 118], "structure_before_relaxing_A": {"symbols": ["O", "O", "O", "O", "O", "O", "O", "O", "O", "O", "O", "O", "O", "O", "O", "O", "O", "O", "O", "O", "O", "O", "O", "O", "O", "O", "O", "O", "O", "O", "O", "O", "O", "O", "O", "O", "Al", "Al", "Al", "Al", "Al", "Al", "Al", "Al", "Al", "Ga", "Ga", "Ga", "Ga", "Ga", "Ga", "Ga", "Ga", "Ga", "Ga", "Ga", "Ga", "Ga", "Ga", "Ga", "O", "O", "O", "O", "O", "O", "O", "O", "O", "O", "O", "O", "O", "O", "O", "O", "O", "O", "O", "O", "O", "O", "O", "O", "O", "O", "O", "O", "O", "O", "O", "O", "O", "O", "O", "O", "Al", "Al", "Al", "Al", "Al", "Al", "Al", "Al", "Al", "Al", "Al", "Al", "Ga", "Ga", "Ga", "Ga", "Ga", "Ga", "Ga", "Ga", "Ga", "Ga", "Ga", "Ga"], "cell": [[14.462054, 0.0, 0.0], [0.0, 2.974, 0.0], [5.869762, 0.0, 27.756645]], "positions": [[3.290603, 0.0, 0.996322], [6.676682, 0.0, 5.641082], [10.062761, 0.0, 10.285842], [10.473467, 1.487, 0.984176], [13.859546, 1.487, 5.628936], [2.783571, 1.487, 10.273696], [12.770953, 0.0, 0.987941], [1.694978, 0.0, 5.632701], [5.081057, 0.0, 10.277461], [5.604399, 1.487, 0.965773], [8.990478, 1.487, 5.610533], [12.376557, 1.487, 10.255293], [8.129666, 0.0, 1.187457], [11.515745, 0.0, 5.832217], [14.901824, 0.0, 10.476977], [0.828439, 1.487, 1.234874], [4.214518, 1.487, 5.879634], [7.600597, 1.487, 10.524394], [9.76027, 0.0, 3.443854], [13.146349, 0.0, 8.088614], [16.532428, 0.0, 12.733374], [2.475925, 1.487, 3.461654], [5.862004, 1.487, 8.106414], [9.248083, 1.487, 12.751174], [5.028527, 0.0, 3.595107], [8.414606, 0.0, 8.239867], [11.800685, 0.0, 12.884627], [12.292643, 1.487, 3.658814], [15.678722, 1.487, 8.303574], [4.602747, 1.487, 12.948334], [14.588573, 0.0, 3.67985], [3.512598, 0.0, 8.32461], [6.898677, 0.0, 12.96937], [7.431999, 1.487, 3.644461], [10.818078, 1.487, 8.289221], [14.204157, 1.487, 12.933981], [4.961147, 0.0, 0.00398], [8.347226, 0.0, 4.64874], [11.733305, 0.0, 9.2935], [12.13198, 1.487, 0.01695], [1.056005, 1.487, 4.66171], [4.442084, 1.487, 9.30647], [12.924922, 0.0, 4.643093], [16.311001, 0.0, 9.287853], [5.235026, 0.0, 13.932613], [5.684782, 1.487, 4.630871], [9.070861, 1.487, 9.275631], [12.45694, 1.487, 13.920391], [14.397477, 0.0, 1.821723], [3.321502, 0.0, 6.466483], [6.707581, 0.0, 11.111243], [7.240187, 1.487, 1.784839], [10.626266, 1.487, 6.429599], [14.012345, 1.487, 11.074359], [3.356871, 0.0, 2.856251], [6.74295, 0.0, 7.501011], [10.129029, 0.0, 12.145771], [10.646453, 1.487, 2.849613], [14.032532, 1.487, 7.494373], [2.956557, 1.487, 12.139133], [13.408453, 0.0, 14.908413], [16.799646, 0.0, 19.515868], [5.728785, 0.0, 24.123323], [6.177426, 1.487, 14.908413], [9.568619, 1.487, 19.515868], [12.959812, 1.487, 24.123323], [8.496223, 0.0, 14.909563], [11.887416, 0.0, 19.517018], [15.278609, 0.0, 24.124473], [15.72725, 1.487, 14.909563], [4.656389, 1.487, 19.517018], [8.047582, 1.487, 24.124473], [3.814562, 0.0, 15.11641], [7.205755, 0.0, 19.723865], [10.596948, 0.0, 24.33132], [11.045589, 1.487, 15.11641], [14.436782, 1.487, 19.723865], [17.827975, 1.487, 24.33132], [5.431052, 0.0, 17.359605], [8.822245, 0.0, 21.96706], [12.213438, 0.0, 26.574515], [12.662078, 1.487, 17.359605], [16.053271, 1.487, 21.96706], [19.444464, 1.487, 26.574515], [15.211444, 0.0, 17.566452], [18.602637, 0.0, 22.173907], [7.531776, 0.0, 26.781362], [7.980417, 1.487, 17.566452], [11.37161, 1.487, 22.173907], [14.762803, 1.487, 26.781362], [10.299215, 0.0, 17.567602], [13.690408, 0.0, 22.175057], [17.081601, 0.0, 26.782512], [17.530241, 1.487, 17.567602], [6.45938, 1.487, 22.175057], [9.850573, 1.487, 26.782512], [15.078206, 0.0, 13.944042], [4.007345, 0.0, 18.551497], [7.398538, 0.0, 23.158952], [7.847179, 1.487, 13.944042], [11.238372, 1.487, 18.551497], [14.629565, 1.487, 23.158952], [8.629461, 0.0, 18.531973], [12.020654, 0.0, 23.139428], [15.411847, 0.0, 27.746883], [15.860488, 1.487, 18.531973], [19.251681, 1.487, 23.139428], [8.18082, 1.487, 27.746883], [10.147181, 0.0, 15.703362], [13.538374, 0.0, 20.310817], [16.929567, 0.0, 24.918272], [17.378207, 1.487, 15.703362], [6.307346, 1.487, 20.310817], [9.698539, 1.487, 24.918272], [13.560487, 0.0, 16.772652], [16.95168, 0.0, 21.380107], [5.880819, 0.0, 25.987562], [6.32946, 1.487, 16.772652], [9.720653, 1.487, 21.380107], [13.111846, 1.487, 25.987562]]}, "structure_after_relaxing_A": {"symbols": ["O", "O", "O", "O", "O", "O", "O", "O", "O", "O", "O", "O", "O", "O", "O", "O", "O", "O", "O", "O", "O", "O", "O", "O", "O", "O", "O", "O", "O", "O", "O", "O", "O", "O", "O", "O", "Al", "Al", "Al", "Al", "Al", "Al", "Al", "Al", "Al", "Ga", "Ga", "Ga", "Ga", "Ga", "Ga", "Ga", "Ga", "Ga", "Ga", "Ga", "Ga", "Ga", "Ga", "Ga", "O", "O", "O", "O", "O", "O", "O", "O", "O", "O", "O", "O", "O", "O", "O", "O", "O", "O", "O", "O", "O", "O", "O", "O", "O", "O", "O", "O", "O", "O", "O", "O", "O", "O", "O", "O", "Al", "Al", "Al", "Al", "Al", "Al", "Al", "Al", "Al", "Al", "Al", "Al", "Ga", "Ga", "Ga", "Ga", "Ga", "Ga", "Ga", "Ga", "Ga", "Ga", "Ga", "Ga"], "cell": [[14.462054, 0.0, 0.0], [0.0, 2.974, 0.0], [5.869762, 0.0, 27.756645]], "positions": [[3.240767, 0.0, 0.986229], [6.676682, 0.0, 5.641082], [10.062128, 0.0, 10.283119], [10.485046, 1.487, 0.983656], [13.859546, 1.487, 5.628936], [2.782584, 1.487, 10.270908], [12.800952, 0.0, 0.988997], [1.694978, 0.0, 5.632701], [5.078091, -0.0, 10.276539], [5.577422, 1.487, 0.982074], [8.990478, 1.487, 5.610533], [12.37392, 1.487, 10.251788], [8.121851, -0.0, 1.187186], [11.515745, 0.0, 5.832217], [14.902429, 0.0, 10.473978], [0.884758, 1.487, 1.208427], [4.214518, 1.487, 5.879634], [7.599017, 1.487, 10.520584], [9.75736, -0.0, 3.441146], [13.146349, 0.0, 8.088614], [16.535451, -0.0, 12.730377], [2.478223, 1.487, 3.46507], [5.862004, 1.487, 8.106414], [9.24968, 1.487, 12.742724], [5.023732, 0.0, 3.591639], [8.414606, 0.0, 8.239867], [11.809971, 0.0, 12.872738], [12.28902, 1.487, 3.662279], [15.678722, 1.487, 8.303574], [4.600354, 1.487, 12.943871], [14.593007, 0.0, 3.667487], [3.512598, 0.0, 8.32461], [6.896183, 0.0, 12.961962], [7.428636, 1.487, 3.643806], [10.818078, 1.487, 8.289221], [14.209087, 1.487, 12.921842], [4.923491, 0.0, 0.024948], [8.347226, 0.0, 4.64874], [11.731131, 0.0, 9.289385], [12.151393, 1.487, 0.02054], [1.056005, 1.487, 4.66171], [4.441149, 1.487, 9.303077], [12.924627, -0.0, 4.636264], [16.311001, 0.0, 9.287853], [5.233211, 0.0, 13.924242], [5.682118, 1.487, 4.628004], [9.070861, 1.487, 9.275631], [12.466037, 1.487, 13.911537], [14.444216, 0.0, 1.799351], [3.321502, 0.0, 6.466483], [6.70655, 0.0, 11.104191], [7.229299, 1.487, 1.783908], [10.626266, 1.487, 6.429599], [14.009923, 1.487, 11.064777], [3.351568, 0.0, 2.848478], [6.74295, 0.0, 7.501011], [10.134847, 0.0, 12.141967], [10.646052, 1.487, 2.850807], [14.032532, 1.487, 7.494373], [2.956256, 1.487, 12.13282], [13.459623, -0.0, 14.918648], [16.799646, 0.0, 19.515868], [5.729644, 0.0, 24.126004], [6.166228, 1.487, 14.908808], [9.568619, 1.487, 19.515868], [12.960894, 1.487, 24.125924], [8.466087, 0.0, 14.908375], [11.887416, 0.0, 19.517018], [15.281429, 0.0, 24.125546], [15.755388, 1.487, 14.892433], [4.656389, 1.487, 19.517018], [8.050159, 1.487, 24.128153], [3.823336, 0.0, 15.117559], [7.205755, 0.0, 19.723865], [10.596235, 0.0, 24.334411], [10.988668, 1.487, 15.14176], [14.436782, 1.487, 19.723865], [17.829083, 1.487, 24.334509], [5.434072, 0.0, 17.362439], [8.822245, 0.0, 21.96706], [12.211007, 0.0, 26.577323], [12.659381, 1.487, 17.355607], [16.053271, 1.487, 21.96706], [19.442171, 1.487, 26.582228], [15.215771, -0.0, 17.56984], [18.602637, 0.0, 22.173907], [7.52183, 0.0, 26.794115], [7.983769, 1.487, 17.5632], [11.37161, 1.487, 22.173907], [14.764929, 1.487, 26.785906], [10.294604, 0.0, 17.579539], [13.690408, 0.0, 22.175057], [17.083773, -0.0, 26.789581], [17.533138, 1.487, 17.568322], [6.45938, 1.487, 22.175057], [9.845408, 1.487, 26.794515], [15.116343, 0.0, 13.923042], [4.007345, 0.0, 18.551497], [7.40069, -0.0, 23.163032], [7.827375, 1.487, 13.940077], [11.238372, 1.487, 18.551497], [14.630461, 1.487, 23.162259], [8.629509, 0.0, 18.538905], [12.020654, 0.0, 23.139428], [15.413588, -0.0, 27.755127], [15.863245, 1.487, 18.534654], [19.251681, 1.487, 23.139428], [8.171863, 1.487, 27.756257], [10.099961, 0.0, 15.725424], [13.538374, 0.0, 20.310817], [16.930587, 0.0, 24.925084], [17.389631, 1.487, 15.704353], [6.307346, 1.487, 20.310817], [9.70084, 1.487, 24.928098], [13.565655, -0.0, 16.780706], [16.95168, 0.0, 21.380107], [5.875081, 0.0, 25.991715], [6.329981, 1.487, 16.771237], [9.720653, 1.487, 21.380107], [13.112285, 1.487, 25.993494]]}}, "run_times": ["r²SCAN relaxation of a strained layer in the DFT code (20 atoms): 23 s on 16 vCPUs (AMD EPYC).", "r²SCAN bands and permittivity of a strained layer in the DFT code (20 atoms): 41 s on 16 vCPUs (AMD EPYC).", "r²SCAN, HSE06, dielectric-dependent hybrid and spin–orbit levels of a strained layer in the DFT code (20 atoms): 93 s on 16 vCPUs (Intel Xeon).", "r²SCAN relaxation of a strained layer in the DFT code (20 atoms): 27 s on 16 vCPUs (Intel Xeon).", "r²SCAN bands and permittivity of a strained layer in the DFT code (20 atoms): 112 s on 16 vCPUs (AMD EPYC).", "r²SCAN, HSE06, dielectric-dependent hybrid and spin–orbit levels of a strained layer in the DFT code (20 atoms): 102 s on 16 vCPUs (AMD EPYC).", "r²SCAN relaxation of the superlattice (120 atoms): 51 s on 16 vCPUs (AMD EPYC)."]}